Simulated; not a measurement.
{"formula": "LiCl", "space_group": "Fm-3m", "property": "an insulator's onset of absorption, refractive index and limiting solar efficiency", "method": {"name": "an absorption spectrum, starting from the crystal as relaxed in r²SCAN", "program": "dft", "settings": {"gap": "G0W0", "wavelength": 589, "thickness": 500}, "run_in": "r²SCAN", "by_quantity": ["optical gap: r²SCAN with independent particles and G₀W₀'s gap, where absorption reaches 1 per μm", "band gap: G₀W₀ from r²SCAN", "birefringence: r²SCAN with independent particles and G₀W₀'s gap, at 589 nm; in size", "birefringence: r²SCAN with independent particles and G₀W₀'s gap, at long wavelengths; in size", "electronic permittivity: r²SCAN with independent particles and G₀W₀'s gap", "refractive index: r²SCAN with independent particles and G₀W₀'s gap, at 589 nm", "refractive index: r²SCAN with independent particles and G₀W₀'s gap, at long wavelengths"], "in_general": "Direct transitions are summed as independent particles, usually on r²SCAN's bands, and all are moved by one shift, to the chosen method's least direct gap. Excitons, local fields, phonons and spin–orbit coupling are left out. Abbe numbers are typically a quarter too high, and absorption near the edge is often only half the measured. The DFT code gives the shifted dielectric function and the gap's transitions, from few k-points, since it interpolates by k·p theory. Our own scripts work out the absorption, indices, Kane energy and a film's limiting efficiency under NREL's ASTM G173 spectrum.", "caveats": ["A shift to G₀W₀'s gap, with no excitons to draw the absorption back down, tends to make the index and its dispersion too low, most where the gap is wide."]}, "notes": ["A shift to G₀W₀'s gap, with no excitons to draw the absorption back down, tends to make the index and its dispersion too low, most where the gap is wide. Our tests of the index and the Abbe number were with HSE06's gap."], "values": {"photon_energy_at_which_absorption_reaches_1_per_μm_in_eV": 9.56, "height_of_the_onset_of_absorption_above_the_band_gap_in_eV": 0.0, "Kane_energy_of_the_transition_across_the_least_direct_gap_in_eV": 11.75, "spread_of_the_onset_of_absorption_between_polarisations_in_eV": 0, "absorption_coefficient_at_589_nm_in_per_μm": 0, "limiting_solar_efficiency_of_a_film_500_nm_thick_in_%": 0, "refractive_index_at_589_nm": 1.65, "refractive_index_at_589_nm_if_that_lies_below_the_direct_gap": 1.65, "long-wave_refractive_index_by_independent_particles": 1.64, "electronic_permittivity_by_independent_particles": 2.68, "birefringence_at_589_nm": 0, "birefringence_at_589_nm_if_that_lies_below_the_direct_gap": 0, "long-wave_birefringence_by_independent_particles": 0, "Abbe_number": 71.2, "band_gap_by_G₀W₀_to_which_the_spectrum_is_moved_in_eV": 9.55}, "structure": {"cell": {"a": 5.113}, "sites": [["Li", "4a", 0, 0, 0], ["Cl", "4b", 0.5, 0.5, 0.5]], "relaxed_in": "r²SCAN", "starting_structure": "a measured one from the Crystallography Open Database"}, "notes_on_the_results": {"notes": ["Optical spectrum by independent particles, in the DFT code with r²SCAN, without excitons, local fields, phonons or spin–orbit coupling. Every transition is moved up by 2.26 eV, which makes the least direct gap the same as in G₀W₀ from r²SCAN, 9.55 eV. That is also its band gap.", "The transition across r²SCAN's least direct gap, at Γ, is allowed: its Kane energy 2|p|²/m is 11.75 eV, as a mean over polarisations. That is summed over the 3 transitions within about 0.03 eV of the lowest.", "Averaged over polarisations, absorption reaches 1 per μm (10⁴ cm⁻¹) at 9.56 eV, which is at the band gap of 9.55 eV, and 10 per μm at 9.98 eV. At 589 nm (2.10 eV) there is none.", "Up to 17 eV, the mean ε₂ has peaks of 7.4 at 12.1 eV and 7.7 at 13.0 eV.", "With the ions held, the mean permittivity is 2.68 in the static limit, for a long-wave index of 1.64. At 589 nm the refractive index is 1.65. The index rises by 0.0091 from 656 to 486 nm, for an Abbe number of 71.2.", "So wide a gap takes little sunlight: a film 500 nm thick would have a limiting efficiency of 0.0%."]}, "run_times": {"this_calculation": ["G₀W₀@r²SCAN quasiparticle energies with their ground state, 6 runs (2 atoms): from 1 s (16 k-points, 81 bands, 100 eV screening cutoff) to 60 s (16 k-points, 1,120 bands, 600 eV screening cutoff) on 4 vCPUs (Intel Xeon), summing to 96 s.", "r²SCAN single point with band energies (2 atoms, 7×7×7 k-mesh, bands at 5 k-points): 1 s on 4 vCPUs (Intel Xeon).", "r²SCAN single point with independent-particle optics, 2 runs (2 atoms, 8×8×8 k-mesh): 4 s (1 k-point for the optics, 6 empty bands) and 5 s (9 empty bands) on 4 vCPUs (Intel Xeon).", "Together these used 7.1 vCPU-minutes."]}}